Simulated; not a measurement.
{"formula": "CaBe2P2", "space_group": "P-3m1", "property": "refractive index and optical absorption", "method": {"name": "r²SCAN by independent particles, moved to HSE06's gap, without excitons, local fields, phonons or spin–orbit coupling", "program": "dft", "known_error": "In our tests on 54 crystals with direct gaps over 1.2 eV, it missed the refractive index measured below the gap by 3% on average, while Abbe numbers were about a quarter too high, and absorption near the edge was often only half the measured."}, "notes": ["The onsets share the error of HSE06's gap. In our tests on 150 semiconductors to which it gave 1 to 4 eV, HSE06 missed the measured gap by 0.3 eV on average, and was up to about 1 eV too narrow in ionic ones."], "values": {"refractive_index_at_long_wavelengths": 2.9, "electronic_permittivity": 8.38, "refractive_index_at_589_nm": 3.21, "refractive_index_at_589_nm_by_polarisation": {"across c": 3.14, "along c": 3.35}, "birefringence_at_long_wavelengths": 0.125, "birefringence_at_589_nm": 0.204, "abbe_number": null, "onset_of_direct_absorption_at_1_per_μm_eV": 2.56, "onset_above_band_gap_eV": 1.18, "onset_of_direct_absorption_at_10_per_μm_eV": 2.9, "direct_absorption_at_589_nm_per_μm": 0, "efficiency_of_an_ideal_solar_cell_0.5_μm_thick_by_direct_absorption_percent": 6.7}, "structure": {"cell": {"a": 3.742, "c": 6.604}, "sites": [["Ca", "1a", 0, 0, 0], ["Be", "2d", "1/3", "2/3", 0.3777], ["P", "2d", "1/3", "2/3", 0.7158]], "relaxed_in": "r²SCAN", "starting_structure": "a calculated one from the Materials Project"}, "ground_state": {"method": "r²SCAN", "program": "dft", "energy_above_hull_meV_per_atom": 0, "magnetic_order": "none"}, "notes_on_the_results": {"notes": ["Every transition is moved up by 0.44 eV, which makes the least direct gap 2.18 eV, as in HSE06. The band gap in HSE06 is 1.38 eV, and without phonons nothing is absorbed between the two.", "The transition across r²SCAN's least direct gap, at Γ, is weak: its Kane energy 2|p|²/m is 0.71 eV, as a mean over polarisations (1.1 across c and 0.00 along c). That is summed over the 2 transitions within about 0.03 eV of the lowest. The first transition at that point whose mean Kane energy is 1 eV or more lies 0.39 eV higher.", "Direct absorption that is under 1 per μm, but can still matter in a thick piece, begins at the least direct gap of 2.18 eV.", "The polarisations' onsets lie close together: their spread, from where one reaches 1 per μm to where all do, is 0.08 eV.", "Up to 9 eV, the mean ε₂, smoothed, has peaks of 15 at 4.7 eV and 15 at 6.1 eV.", "The mean index rises by 0.3749 from 656 to 486 nm, for an Abbe number of 5.9, which doesn't count, since the crystal absorbs at or near those wavelengths.", "Sunlight (AM1.5G) offers 33.7 mA/cm² above the band gap of 1.38 eV, of which a film 500 nm thick on a mirror, with no reflection at its front, absorbs 7.0 by direct transitions. With only the radiative loss of a perfect absorber with that gap, a film's efficiency would be 6.7%. With so indirect a gap a real film also absorbs with a phonon's help, as silicon does, and could be far more efficient.", "The remaining notes are on the crystal's structure and ground state.", "At its size, the gap in r²SCAN is typically 20 to 40% too narrow, by our tests, and can be under half the real one."]}, "run_times": {"this_property": ["HSE06 single point with band energies (5 atoms, 196 k-points, bands at 2 k-points): 9 s on 16 vCPUs (AMD EPYC).", "r²SCAN single point with independent-particle optics, 2 runs (5 atoms, 243 k-points): 4 s (1 k-point for the optics, 14 empty bands) and 28 s (23 empty bands) on 4 vCPUs (AMD EPYC).", "Together these used 4.5 vCPU-minutes."]}}